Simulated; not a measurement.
{"formula": "ScNiZn2", "space_group": "Cmcm", "property": "Bader charges", "method": {"name": "r²SCAN, with Bader's analysis of the density", "program": "our DFT code", "known_error": "In our tests on over 100 crystals, our DFT code's and VASP's mean charges of an element differed by 0.01 e in the median, and by about 0.3 e at most, in perchlorates, where our DFT code's match a calculation with all the electrons."}, "notes": ["A Bader charge is not an oxidation state: in a salt it's usually smaller, and in an alloy it also counts how the atoms share the space.", "Our own script averages the atoms' charges, and gives any maximum of the density on a bond between two like atoms of a non-metal or metalloid to those atoms.", "Electrons between the atoms, as in an electride, count as an atom's unless the density has a maximum there."], "structure": {"cell": {"a": 3.914, "b": 8.806, "c": 6.988}, "sites": [["Sc", "4c", 0, 0.0648, 0.25], ["Ni", "4c", 0, 0.7769, 0.25], ["Zn", "8f", 0, 0.3571, 0.0559]], "relaxed_in": "r²SCAN", "starting_structure": "a calculated one from the Open Quantum Materials Database"}, "values": {"mean_charges_e": {"Sc": 1.54, "Ni": -0.91, "Zn": -0.32}, "mean_basin_volumes_Å3": {"Sc": 11.4, "Ni": 16.0, "Zn": 16.4}}, "ground_state": {"method": "r²SCAN", "program": "our DFT code", "energy_above_hull_meV_per_atom": 10, "magnetic_order": "none"}, "run_times": {"this_property": ["Our DFT code, r²SCAN single point with Bader charges (8 atoms, 800 k-points): 41 s on 4 vCPUs (AMD EPYC)."]}}